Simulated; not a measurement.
{"formula": "Na2Mn(SO4)2·4H2O", "space_group": "P2_1/c", "property": "magnetic ground state among collinear orders", "method": {"name": "r²SCAN+U (U = 1.7 eV on Mn)", "program": "dft", "known_error": "On oxides and halides with a U in our tests, it told rightly whether a magnet has a net moment or is an antiferromagnet in 158 of 184, missed measured ordered moments by 0.3 μB on average, and gave an order to 10 of 11 that really have none. Its competing phases and elements may have used one too. Put on one zero, their energies agreed within 0.13 meV per atom in nine of ten, but about one magnetic run in fifty ended in another state."}, "notes": ["The moments are spins alone, and a site's is that within a sphere whose radius is about 0.4 of its atom's shortest bond.", "In our tests on oxides of divalent Mn or Ni, the gap in r²SCAN with a U was mostly too narrow, by up to 1.8 eV."], "caution": "Some of these results are doubtful; see the notes after them.", "structure": {"cell": {"a": 5.479, "b": 8.338, "c": 11.187, "beta": 99.38}, "sites": [["Na", "4e", 0.1213, 0.0752, 0.3652], ["Mn", "2a", 0, 0, 0], ["H", "4e", 0.2439, 0.7173, 0.0142], ["H", "4e", 0.2212, 0.6426, 0.3363], ["H", "4e", 0.2375, 0.0448, 0.8112], ["H", "4e", 0.3366, 0.7066, 0.6386], ["S", "4e", 0.3806, 0.2089, 0.6364], ["O", "4e", 0.1261, 0.5421, 0.3281], ["O", "4e", 0.1862, 0.7216, 0.5789], ["O", "4e", 0.2148, 0.0833, 0.5785], ["O", "4e", 0.3259, 0.1353, 0.0743], ["O", "4e", 0.3556, 0.2242, 0.767], ["O", "4e", 0.3559, 0.6682, 0.8691]], "relaxed_in": "r²SCAN+U (U = 1.7 eV on Mn)", "starting_structure": "a measured one from the Crystallography Open Database"}, "values": {"magnetic_order": "ferromagnetic", "kind_of_order_is_decided_in_this_method": false, "net_moment_μB_per_formula_unit": 5.0, "magnetisation_T": 0.23, "site_moments_μB": {"Mn": 4.29}, "list_of_orders": [{"order": "spins opposed in all of the Mn–Mn pairs at 5.48 Å and all at 6.98 Å", "energy_meV_per_magnetic_atom": -0.1}, {"order": "spins opposed in none of the Mn–Mn pairs at 5.48 Å and all at 6.98 Å", "energy_meV_per_magnetic_atom": 0.0}, {"order": "spins opposed in all of the Mn–Mn pairs at 5.48 Å and half at 6.98 Å", "energy_meV_per_magnetic_atom": 0.0}, {"order": "spins opposed in none of the Mn–Mn pairs at 5.48 Å and half at 6.98 Å", "energy_meV_per_magnetic_atom": 0.0}, {"order": "parallel spins", "energy_meV_per_magnetic_atom": 0}]}, "ground_state": {"method": "r²SCAN+U", "program": "dft", "energy_above_hull_meV_per_atom": 0}, "notes_on_the_results": {"notes": ["By their coarse meshes of k-points, the list's energies can be several meV off.", "The lowest orders that were compared lie within 1 meV per magnetic atom of each other, so in this method the crystal would order only below about 10 K, if at all, unless other pairs of spins couple more strongly.", "The magnetic order is undecided, since the lowest states are too close to rank with confidence. One of them has opposed spins and no net moment, and the values are for another.", "This is the lowest state found from six collinear starts. The list's distances and energies, per Mn, are from rougher runs with fewer k-points, on the structure relaxed from parallel spins. The differences below zero are too small for those runs to tell, and weren't followed up. The gap depends on the order: in r²SCAN+U and on the same k-points, another state, with opposed spins and no net moment, has a gap that is 0.11 eV wider. The list leaves out further states, from 0.0 up."]}}